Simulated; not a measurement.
{"formula": "NaMgF3", "space_group": "Pm-3m", "property": "relaxed structure and formation energy", "method": {"name": "r²SCAN", "program": "dft", "known_error": "On oxides and halides in our tests, it missed measured formation enthalpies by 0.07 eV per atom and volumes by 1% on average. Its competing phases and elements may have used any of our builds. Put on one zero, their energies agreed within 0.13 meV per atom in nine of ten, but about one magnetic run in fifty ended in another state."}, "notes": ["A learned potential took the relaxation's first steps, and DFT finished it. No distortion of lower symmetry was looked for, except any that an order of spins or orbitals brings, so the crystal may be unstable against one.", "The hull is built from a list of measured and predicted phases of these elements, in the same method. Most of those were relaxed by a learned potential and then loosely by DFT, which in a few left the potential's cell as it was.", "The formation energy is relative to bcc Na, hcp Mg and F₂ molecules.", "A real form can lie above another if it is made at high pressure or temperature. DFT can also misrank two forms, as r²SCAN puts rutile above anatase, and hcp Co above bcc.", "The gap of a halide in r²SCAN is typically 25 to 35% too narrow, by our tests."], "values": {"formation_energy_eV_per_atom": -3.462, "energy_above_hull_meV_per_atom": 50, "cohesive_energy_eV_per_atom": 4.55, "band_gap_eV": 7.07, "gap_is_direct": false, "least_direct_gap_eV": 7.52, "density_g_per_cm3": 2.95, "volume_Å3_per_atom": 11.75, "magnetic_order": "none", "dimensions_of_bonding": 3, "is_polar": false, "nearest_neighbours_Å": {"Mg–F": 1.94, "Na–F": 2.75}, "neighbours": {"Na": "12 F at 2.75 Å [NaF₁₂ cuboctahedron]", "Mg": "6 F at 1.94 Å [MgF₆ octahedron]", "F": "2 Mg at 1.94 Å (180° apart) and 4 Na at 2.75 Å"}, "shortest_distances_of_other_pairs_Å": {"Na–Mg": 3.37, "Na–Na": 3.89, "Mg–Mg": 3.89}, "lowest_mixture_of_other_formulas": [{"formula": "Na2MgF4", "space_group": "Pbam", "share_of_atoms": 0.7, "formation_energy_eV_per_atom": -3.341, "structure_is_from": "Alexandria"}, {"formula": "MgF2", "space_group": "P4_2/mnm", "share_of_atoms": 0.3, "formation_energy_eV_per_atom": -3.835, "structure_is_from": "the Materials Project"}], "energy_above_that_mixture_meV_per_atom": 27}, "measured": ["Measured on NaMgF3 (orthorhombic perovskite (neighborite), Pnma): density 3.06 g/cm³.", "Measured on NaMgF3 (neighborite, Pnma): density 3.058 g/cm³ (X-ray density).", "Measured on NaMgF3 (Pnma): formation enthalpy -1702 kJ/mol (powder, 298 K, precipitation calorimetry).", "Measured on NaMgF3 (Pnma): formation enthalpy -1716 kJ/mol (298 K).", "Measured on NaMgF3 (Pnma): volume 11.27 Å³/atom (275 K, diffraction).", "Measured on NaMgF3 (Pnma): volume 11.15 Å³/atom (25 K, diffraction).", "Measured on NaMgF3 (Pnma): volume 11.16 Å³/atom (100 K, diffraction)."], "structure": {"cell": {"a": 3.887}, "sites": [["Na", "1a", 0, 0, 0], ["Mg", "1b", 0.5, 0.5, 0.5], ["F", "3c", 0, 0.5, 0.5]], "relaxed_in": "r²SCAN", "before_relaxation": {"source": "a calculated one from the Materials Project", "space_group": "Pm-3m", "cell": {"a": 3.951}, "sites": [["Na", "1a", 0, 0, 0], ["Mg", "1b", 0.5, 0.5, 0.5], ["F", "3c", 0, 0.5, 0.5]]}}, "notes_on_the_results": {"notes": ["Through its 12 F, Na shares faces with 6 Na and 8 Mg, and corners with 12 Na. Through its 6 F, Mg shares faces with 8 Na, and corners with 6 Mg (Mg–F–Mg 180°).", "The crystal lies 50 meV per atom above another structure of this formula, a measured one (COD 9010943) in space group Pnma. That structure has a formation energy of −3.513 eV per atom and 11.1 Å³ per atom, and is listed with 20 atoms in its primitive cell. On its own mesh of k-points, that structure's gap is 8.1 eV in r²SCAN.", "The relaxed crystal is itself among the listed phases, one from the Materials Project, and the Materials Project or the COD lists a sample in its space group.", "No moments survive from a start with parallel spins.", "The band gap is indirect, from R to Γ. The least direct gap lies at Γ."]}, "run_times": {"relaxation_and_ground_state": ["r²SCAN single point, 2 runs (5 atoms): 6 s (686 k-points) and 7 s (256 k-points, spin-polarised) on 4 vCPUs (Intel Xeon).", "r²SCAN relaxation (5 atoms, 256 k-points, 5 steps): 7 s on 4 vCPUs (AMD EPYC 7R13).", "r²SCAN single point with band energies, 2 runs (5 atoms, 256 k-points): 4 s (bands at 44 k-points) and 5 s (bands at 4 k-points) on 4 vCPUs (Intel Xeon).", "Together these used 1.9 vCPU-minutes."]}}